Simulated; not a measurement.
{"material": "Im-3m Na(100) on Pm-3m TmIn₃(100)", "family": "joints between two conductors", "design": {"substrate": "TmIn3", "film": "Na", "fit": 1}, "method": "One abrupt interface between two stoichiometric slabs in vacuum, at 0 K, with the film strained to the substrate. Each crystal was relaxed beforehand in r²SCAN+rVV10 in VASP. The learned potential PET-MAD ranked its faces and endings, and with D3 chose the arrangement, and but for a ferromagnet set the film's thinning and inner displacements and each slab's far face, which DFT holds as they are. r²SCAN+rVV10 in our DFT code (PAW, 480 eV, dipole correction) relaxed up to 6 Å on each side of the interface, and the same atoms of each slab alone, for up to three pairs of endings. The values are those of the pair with the highest work of separation less what its two cuts cost in the potential.", "check_against_measurements": {"summary": "The works were compared with published values for 30 pairs. The 6 pairs of solid elements, whose values rest on estimated surface energies, were 0.27 J/m² off (root mean square), but the 24 of a metal on a carbide, nitride or boride, mostly measured as liquid drops and then raised by 28% (the median by which the solid metals' calculated surface energies exceed their liquids' measured surface tensions), were 1.3 J/m² too high on average, and their differences hardly beat predicting none (1.15 against 1.26 J/m²). The work functions of 41 faces, nearly all of elements, were 0.31 eV off, and 0.11 eV too low on average. Works between other compounds, and the distance, are unchecked. About a fifth of the library was added after this comparison: most of its magnets, ordered alloys and semimetals, every crystal of over 24 atoms, and those with Pr, Nd or a noble gas.", "properties": {"work of separation": {"bar": "missed, with an error in a change of 1.18 J/m², against a bar of 0.45 and 1.44 for predicting no change", "least_change_taken_as_resolved": "1.45 J/m²"}, "contact potential": {"bar": "missed, with an error in a change of 0.41 eV, against a bar of 0.30 and 0.82 for predicting no change", "least_change_taken_as_resolved": "0.45 eV"}}}, "known_limit": "Where our DFT code holds a lanthanide's 4f shell in the core, it uses pslibrary's PAW files with an added f projector. That projector was set by agreement with VASP, so a repeat in VASP isn't wholly independent. Where a line on other endings gives only their values, their warnings weren't printed. Such an ending may have a field, charge in its bands, next to no gap or rearranged atoms, as about half of those in a test of junctions did.", "warnings": ["The 4f electrons of Tm are held in the core, as for a trivalent atom.", "Nothing tests whether the two crystals would react, or whether this interface could be grown. Other faces, endings or oxygen contents can give very different values."], "caution": "Some of these results are doubtful; see the notes after them.", "substrate": {"formula": "TmIn3", "space_group": "Pm-3m", "lattice_lengths_A": [4.554, 4.554, 4.554], "face": "(100)", "cells_in_the_ending": 1, "outer_planes_before_relaxing": "In₂, TmIn at 2.3 Å", "bare_work_function_eV": 4.28}, "film": {"formula": "Na", "space_group": "Im-3m", "lattice_lengths_A": [4.183, 4.183, 4.183], "face": "(100)", "cells_in_the_ending": 1, "outer_planes_before_relaxing": "Na, Na at 2.1 Å", "bare_work_function_eV": 2.67}, "fit": "5 cells of Na(100) on 4 of TmIn₃(100), with [012] along [010], in 83.0 Å² and 78 atoms; the film is strained by −2.6% and −2.6% in the plane and +4.2% along its normal", "values": {"work_of_separation_J_per_m2": 1.05, "shortest_distance_across_A": 3.22, "contact_potential_eV": -1.61}, "standard_errors": {}, "definitions": {"work_of_separation_J_per_m2": "The energy to part the interface into two relaxed slabs, with the film still strained.", "shortest_distance_across_A": "The shortest distance between an atom of the substrate and one of the film.", "contact_potential_eV": "The film's work function less the substrate's, on the bare faces that join."}, "search": ["the learned potential PET-MAD, with D3's dispersion, relaxed 32 placings of 2 pairs of endings, and has a work of separation of 1.10 J/m² for this one", "TmIn₃ ends, before relaxing and in one cell of its face, in In₂, TmIn at 2.3 Å", "the potential has no spin, and was given Y in place of Tm"], "other_endings": ["in the same DFT with TmIn₃ ending in TmIn, In₂ at 2.3 Å, which ranks 0.35 J/m² behind: contact potential −0.94 eV and work of separation 0.70 J/m²"], "bonding": "shortest distance across 3.22 Å (Na–In, the film's atom first); contacts within 1.17 times their covalent radii and 0.7 Å of both atoms' shortest: Na–In 38.6 per nm² at 3.22–3.47 Å", "structure": {"cell_A": [[9.109, 0.0, 0.0], [0.0, 9.109, 0.0], [0.0, 0.0, 38.4]], "symbols": "Tm In In In Tm In In In Tm In In In Tm In In In Tm In In In Tm In In In Tm In In In Tm In In In Tm In In In Tm In In In Tm In In In Tm In In In Na Na Na Na Na Na Na Na Na Na Na Na Na Na Na Na Na Na Na Na Na Na Na Na Na Na Na Na Na Na", "substrate_atoms": 48, "positions_from_the_learned_potential_A": [[9.1, 0.0, 7.18], [2.27, 2.28, 7.03], [9.1, 2.28, 9.41], [2.27, 9.11, 9.41], [0.0, 0.0, 11.75], [2.28, 2.28, 11.75], [9.11, 2.28, 14.05], [2.28, 9.11, 14.06], [0.01, 0.0, 16.32], [2.28, 2.28, 16.48], [0.04, 2.28, 18.74], [2.29, 9.1, 18.77], [9.1, 4.55, 7.18], [2.27, 6.83, 7.03], [9.1, 6.83, 9.41], [2.27, 4.55, 9.41], [0.0, 4.55, 11.75], [2.28, 6.83, 11.75], [0.0, 6.83, 14.05], [2.28, 4.55, 14.05], [0.01, 4.56, 16.31], [2.28, 6.84, 16.47], [0.04, 6.84, 18.76], [2.28, 4.57, 18.76], [4.55, 0.0, 7.18], [6.83, 2.28, 7.03], [4.55, 2.28, 9.41], [6.83, 9.11, 9.41], [4.55, 0.0, 11.75], [6.83, 2.28, 11.75], [4.56, 2.27, 14.06], [6.84, 0.0, 14.06], [4.56, 0.0, 16.32], [6.84, 2.28, 16.48], [4.54, 2.27, 18.73], [6.85, 9.09, 18.74], [4.55, 4.55, 7.18], [6.83, 6.83, 7.03], [4.55, 6.83, 9.41], [6.83, 4.55, 9.41], [4.55, 4.55, 11.75], [6.83, 6.83, 11.75], [4.56, 6.84, 14.05], [6.83, 4.55, 14.05], [4.56, 4.56, 16.32], [6.84, 6.84, 16.47], [4.54, 6.84, 18.74], [6.85, 4.57, 18.72], [7.8, 4.73, 31.37], [8.71, 7.46, 29.11], [7.8, 4.73, 26.96], [9.02, 6.83, 24.33], [9.1, 4.57, 21.07], [0.04, 0.02, 21.12], [0.51, 1.08, 31.37], [1.42, 3.82, 29.11], [0.51, 1.09, 26.96], [2.16, 4.32, 24.29], [2.28, 2.29, 21.18], [4.57, 4.59, 21.0], [4.16, 2.91, 31.37], [5.06, 5.64, 29.11], [4.15, 2.91, 26.96], [5.16, 6.04, 24.37], [5.03, 2.64, 23.83], [6.87, 6.8, 21.1], [5.98, 8.37, 31.37], [6.89, 2.0, 29.11], [5.97, 8.37, 26.96], [8.5, 2.76, 24.06], [6.77, 9.05, 23.83], [6.86, 2.27, 20.96], [2.33, 6.55, 31.37], [3.24, 0.18, 29.11], [2.33, 6.55, 26.96], [2.71, 0.01, 24.33], [2.29, 6.82, 21.26], [4.56, 9.09, 21.05]], "relaxed_positions_A": [[9.1, 0.0, 7.18], [2.27, 2.28, 7.03], [9.1, 2.28, 9.41], [2.27, 9.11, 9.41], [0.0, 0.0, 11.75], [2.28, 2.28, 11.75], [9.11, 2.28, 14.0], [2.28, 9.11, 14.0], [0.01, -0.0, 16.24], [2.28, 2.27, 16.38], [0.04, 2.27, 18.65], [2.28, 9.1, 18.69], [9.1, 4.55, 7.18], [2.27, 6.83, 7.03], [9.1, 6.83, 9.41], [2.27, 4.55, 9.41], [0.0, 4.55, 11.75], [2.28, 6.83, 11.75], [0.0, 6.83, 14.0], [2.28, 4.56, 14.0], [0.01, 4.56, 16.24], [2.28, 6.83, 16.4], [0.02, 6.84, 18.68], [2.28, 4.56, 18.66], [4.55, 0.0, 7.18], [6.83, 2.28, 7.03], [4.55, 2.28, 9.41], [6.83, 9.11, 9.41], [4.55, 0.0, 11.75], [6.83, 2.28, 11.75], [4.56, 2.28, 14.0], [6.83, 0.0, 14.0], [4.56, -0.0, 16.24], [6.84, 2.27, 16.39], [4.54, 2.27, 18.63], [6.85, 9.09, 18.64], [4.55, 4.55, 7.18], [6.83, 6.83, 7.03], [4.55, 6.83, 9.41], [6.83, 4.55, 9.41], [4.55, 4.55, 11.75], [6.83, 6.83, 11.75], [4.56, 6.83, 14.0], [6.83, 4.55, 14.0], [4.56, 4.56, 16.24], [6.84, 6.83, 16.38], [4.55, 6.84, 18.66], [6.85, 4.57, 18.62], [7.64, 4.72, 31.35], [8.55, 7.45, 29.1], [7.64, 4.72, 26.94], [8.95, 6.78, 24.32], [9.12, 4.58, 20.98], [0.03, 0.0, 21.07], [0.35, 1.07, 31.35], [1.26, 3.81, 29.1], [0.35, 1.08, 26.94], [2.18, 4.32, 24.26], [2.28, 2.28, 21.18], [4.56, 4.56, 20.93], [4.0, 2.89, 31.35], [4.9, 5.63, 29.1], [3.99, 2.9, 26.94], [5.13, 6.06, 24.42], [5.06, 2.68, 23.84], [6.84, 6.78, 21.11], [5.82, 8.36, 31.35], [6.73, 1.99, 29.1], [5.81, 8.36, 26.94], [8.49, 2.81, 24.06], [6.75, 9.07, 23.85], [6.86, 2.29, 20.94], [2.17, 6.54, 31.35], [3.08, 0.16, 29.1], [2.17, 6.54, 26.94], [2.72, 0.04, 24.37], [2.32, 6.81, 21.27], [4.57, 9.11, 20.99]], "largest_force_eV_per_A": 0.013}, "notes_on_the_results": {"warnings": ["The interface has rearranged, moving an atom of Na in Na by 3.4 Å. The work includes that, and another search could end elsewhere."]}, "run_times": ["structure search with the learned potential PET-MAD and D3 (78 atoms): 126 s on 16 vCPUs (AMD EPYC).", "r²SCAN+rVV10 relaxation of a slab in our DFT code, 5 runs (30 to 78 atoms): 21 to 124 s each on 16 vCPUs (AMD EPYC, Intel Xeon).", "r²SCAN+rVV10 single point of a slab in our DFT code, 5 runs (30 to 78 atoms): 23 to 129 s each on 16 vCPUs (AMD EPYC, Intel Xeon)."]}